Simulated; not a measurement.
{"formula": "PtC2N2H8Cl2", "space_group": "P-1", "property": "band gap", "method": {"name": "HSE06, without phonons or spin–orbit coupling, but for the values that name the coupling", "program": "dft", "known_error": ""}, "notes": ["If this gap lies between the filled and the empty d levels of Pt, excitations within that shell can absorb light far below it.", "HSE06's band edges were sought on its k-mesh, at points where the ground state's bands lie at or near their edges, and where its own levels pointed to a narrower gap. So a place that symmetry doesn't fix is usually taken from those bands, and is only rough.", "The change that spin–orbit coupling makes to the gap is from HSE06 made self-consistent with it.", "Coordinates of k are in the reciprocal axes of the conventional cell."], "values": {"band_gap_eV": 3.29, "gap_type": "indirect, but nearly direct", "valence_top_at": "Γ", "conduction_bottom_at": "near k = (0.35, −0.06, 0.28)", "least_direct_gap_eV": 3.31, "least_direct_gap_at": "near k = (0.35, 0, 0.24)", "band_gap_with_spin_orbit_eV": 3.22, "least_direct_gap_with_spin_orbit_eV": 3.23}, "structure": {"cell": {"a": 6.488, "b": 6.724, "c": 7.981, "alpha": 83.32, "beta": 68.45, "gamma": 67.8}, "sites": [["N", "2i", 0.2236, 0.207, 0.1376], ["N", "2i", 0.2539, 0.6915, 0.763], ["H", "2i", 0.024, 0.4593, 0.3291], ["H", "2i", 0.099, 0.9457, 0.6199], ["H", "2i", 0.1723, 0.2145, 0.417], ["H", "2i", 0.2722, 0.7038, 0.4895], ["H", "2i", 0.3201, 0.0466, 0.1388], ["H", "2i", 0.3397, 0.2859, 0.0816], ["H", "2i", 0.3451, 0.5291, 0.7482], ["H", "2i", 0.3684, 0.7663, 0.7531], ["Pt", "2i", 0.0109, 0.2462, 0.9911], ["C", "2i", 0.0726, 0.2856, 0.3266], ["C", "2i", 0.1454, 0.772, 0.6216], ["Cl", "2i", 0.2593, 0.7054, 0.1512], ["Cl", "2i", 0.3349, 0.1648, 0.7207]], "relaxed_in": "r²SCAN+rVV10", "starting_structure": "a measured one from the Crystallography Open Database"}, "ground_state": {"method": "r²SCAN+rVV10", "program": "dft", "energy_above_hull_meV_per_atom": 158, "band_gap_eV": 2.09, "band_gap_with_spin_orbit_eV": 2.01, "magnetic_order": "none"}, "notes_on_the_results": {"notes": ["The remaining notes are on the crystal's structure and ground state.", "Its volume ends 5% smaller than in the measured structure from which it began. The calculation leaves out thermal and zero-point expansion."]}, "run_times": {"this_property": ["HSE06 single point with band energies, 2 runs (30 atoms): 12 s (18 k-points, bands at 2 k-points) and 20 s (36 k-points, bands at 8 k-points) on 16 vCPUs (AMD EPYC).", "HSE06+SOC single point with band energies (30 atoms, 18 k-points, bands at 2 k-points): 71 s on 16 vCPUs (AMD EPYC).", "Together these used 27 vCPU-minutes."]}}